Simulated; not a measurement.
{"property": "adsorption energy", "adsorbate": "AlCl3", "adsorbate_name": "aluminium trichloride", "adsorbate_formula": "AlCl3", "surface": "Ir(111), with a quarter layer of O in fcc hollows (2×2)", "series": ["Adsorption of the methylaluminium chlorides on Ir(111), with a quarter layer of O in fcc hollows (2×2), changing the number of Cl", "Adsorption of compounds of Al on Ir(111), with a quarter layer of O in fcc hollows (2×2), changing the ligands", "Adsorption of the compounds MCl3 on Ir(111), with a quarter layer of O in fcc hollows (2×2), changing the central atom M", "Adsorption of AlCl3 on metals with adsorbed O, changing the metal, with its usual cover of O"], "definition": "The energy of the slab with one adsorbate, less those of the relaxed clean slab and the free adsorbate, so that a negative one means binding. It has no zero-point, thermal or spin–orbit term.", "method": "Plane-wave PAW DFT, with a dipole correction and Gaussian smearing of 0.2 eV, extrapolated to none. r²SCAN+rVV10 relaxed the slabs at a cutoff of 570 eV with a shifted 2×2 mesh, and their energies are single points with a shifted 3×3 mesh. rev-vdW-DF2 and vdW-DF2 each relaxed the lowest structure and its references again, with no search of its own (so a looser form may be lower in it) and with the slab scaled to its own lattice, at 510 eV (570 for vdW-DF2). The free adsorbate is in a box, at Γ with 0.01 eV of smearing. The DFT code's cutoffs are the middle of a smooth edge, and its single points have its search for lower electronic states. The slab's runs have no spin.", "slab": "The slab was cut from the bulk crystal, with 4 atomic layers. The lowest 2 are held at the bulk's places. Its cell has 64 Ir and 4 O, and one adsorbate on one side, which is 0.98 per nm².", "search": "The learned potential PET-MAD with D3 and another learned potential proposed poses from 208 starts and 48 further moves. DFT took a few steps in 10 trials, and went on to relax 3. The search was for the whole molecule, and didn't look for its reactions, whose products may lie much lower. Starts were put in contact, so a barrier may lie between the gas and a structure here.", "known_errors": "This sort of face wasn't checked against measurements. On others r²SCAN+rVV10 mostly bound small adsorbates too strongly, with mean errors of 23% for atoms, radicals and CO on bare metals, 31% for other molecules there and 41% on bare conducting compounds. Against the RPA on its own structures, on Cu, Ru, Mo and TiN, r²SCAN+rVV10 bound molecules more strongly by 0.42 eV on average (44%, in 38 cases), and atoms and radicals by 0.45 eV (12%, in 17). rev-vdW-DF2 did so by 21% and 13%. In 70 random cases, two searches that were at least as thorough as this one differed by over 0.05 eV in five (by up to 1.2 eV, or about 50%), and in a sixth only one of them found a minimum with the molecule whole. So a lower structure is missed in a few per cent or more. In 25 cases, 1.3 to 2 times the area moved the energy by 0.02 eV on average (1%), and 0.19 at most. On ten metallic faces two more held layers moved CO's and O's energies by 0.06 eV on average (2%), and by 0.13 at most. ", "notes": ["The energies count from a single molecule, but its vapour can be largely dimers or larger clusters, from which it would bind less strongly."], "adsorption_energy_eV": {"r²SCAN+rVV10": -2.33, "rev-vdW-DF2": -2.0, "vdW-DF2": -1.66}, "agreement": "The 3 functionals agree on the sign. They span 0.67 eV, or 29% of r²SCAN+rVV10's value.", "the_same_from_half_of_Al2Cl6_eV": {"r²SCAN+rVV10": -1.61, "rev-vdW-DF2": -1.37, "vdW-DF2": -1.16}, "log10_of_the_desorption_rate_per_s": {"about": "Only an estimate, which takes the binding energy for the barrier. Its prefactor of 1e16 per second is assumed, and could be off by two or three powers of ten. Each 0.1 eV of error in the energy is about another, and r²SCAN+rVV10 mostly binds too strongly, so the true rate is probably higher, and may lie outside the range. A reaction may come first.", "150 °C": {"r²SCAN+rVV10": -12, "range_over_the_functionals": [-12, -4]}, "300 °C": {"r²SCAN+rVV10": -4, "range_over_the_functionals": [-4, 1]}}, "in_r²SCAN+rVV10": {"geometry": {"about": "A bond here is a distance within 0.4 Å of the sum of two covalent radii, or 0.3 Å with H.", "binding": "Its Al is bonded to 1 O of the surface; 1 of its Cl is bonded to 1 Ir of the surface.", "bonds_to_the_surface": {"adsorbate Al (which had bonds to 3 Cl) to surface O (which had bonds to 3 Ir)": {"ang": [1.8], "bond_index_ICOBI": [0.5]}, "adsorbate Cl (which had bonds to 1 Al) to surface Ir": {"ang": [2.44], "bond_index_ICOBI": [0.32]}}, "height_of_its_lowest_Cl_over_the_outermost_O_ang": 1.21, "its_most_changed_bonds_free_and_adsorbed_ang": {"Al–Cl": [[2.066, 2.262], [2.066, 2.091], [2.066, 2.091]]}, "angles_free_and_adsorbed_deg": {"at its bonded Al": [[120.0, 120.0, 120.0], [108.5, 108.5, 122.3]]}, "largest_move_in_the_slab_but_for_H_ang": {"O": 0.14}, "shortest_distance_to_its_periodic_images_ang": 7.18}, "parts_of_the_energy_eV": {"straining_the_slab": 0.29, "straining_the_adsorbate": 0.78, "joining_the_two_in_those_shapes": -3.4}, "rVV10's_term_within_the_whole_eV": -0.5, "bader_charges_e": {"net_on_the_adsorbate's_atoms": 0.23, "at_its_closest_bonds_before_and_after": {"adsorbate Al (which had bonds to 3 Cl)": [2.44, 2.49], "surface O (which had bonds to 3 Ir)": [-0.83, -1.2], "adsorbate Cl (which had bonds to 1 Al)": [-0.81, -0.63], "surface Ir": [-0.06, 0.08]}}, "dipole_of_the_free_adsorbate_debye": 0.0, "work_function_clean_and_covered_eV": [5.76, 6.35], "d_band_centre_of_the_clean_site_from_the_fermi_level_eV": {"Ir": -2.27}, "vibrations": {"about": "Harmonic and unscaled. The slab is fixed but for atoms bonded to the adsorbate (unless 6.5 or more times as heavy as their partner), so some modes are partly the slab's. The zero-point change is with all of it fixed. The adsorbed list has only modes with over 12% of their kinetic energy on the adsorbate, so it may lack the Al–O stretching against the surface, in which mostly the slab's lighter atom moves. Modes against the surface are rough, and those under 100 cm⁻¹ aren't listed.", "free_per_cm": [626, 624, 385, 200, 146, 145], "adsorbed_per_cm": [675, 589, 470, 389, 331, 258, 216, 157, 144, 142, 139, 123], "change_of_zero_point_energy_on_adsorption_eV": 0.03}, "other_relaxed_structures": [{"binding": "Its Al is bonded to 1 O of the surface; 2 of its Cl are each bonded to 1 Ir of the surface. Within the slab 1 Ir–O bond opened.", "closest_bonds": ["adsorbate Al (which had bonds to 3 Cl) to surface O (which had bonds to 3 Ir), 1.75 Å", "adsorbate Cl (which had bonds to 1 Al) to surface Ir, 2.45 Å"], "energy_from_the_same_zero_eV": -2.12}], "structure": {"about": "In Å, from the slab's nearest atom, with z along the outward normal.", "cell_ang": [[10.844, 0.0, 0.0], [-5.422, 9.391, 0.0], [0.0, 0.0, 29.0]], "adsorbate": ["Al -0.64 -0.37 1.64", "Cl -2.55 -1.46 1.12", "Cl 0.68 -1.73 2.52", "Cl -1.13 1.45 2.54"], "nearest_atoms_of_the_slab": ["O 0.00 0.00 0.00", "Ir -2.65 -1.53 -1.32", "Ir 0.07 -1.60 -1.38", "Ir -1.36 0.86 -1.38", "O -5.37 0.03 -0.12", "O -2.67 -4.66 -0.11", "Ir -3.98 0.86 -1.32", "Ir -1.25 -3.88 -1.33", "Ir -5.39 -1.60 -1.32", "Ir -4.08 -3.86 -1.32", "Ir 1.45 0.84 -1.36"]}}, "as_the_other_functionals_relaxed_it": {"rev-vdW-DF2": {"lattice_longer_by_percent": 0.6, "bond_from_its_Al_to_O_ang": 1.81}, "vdW-DF2": {"lattice_longer_by_percent": 4.0, "bond_from_its_Al_to_O_ang": 1.83}}, "orbital_levels_from_the_vacuum_eV": {"about": "An empty level within 1.2 eV of the vacuum is left out.", "r²SCAN+rVV10": {"free_adsorbate": {"highest_filled": -8.32, "lowest_empty": -1.8}}}, "runs_below": "They are those on the slab with its adsorbate, and any that ran out of memory. The references' had like inputs, and are left out with their warnings. The first steps were stopped after six on purpose, which the DFT code can call a failure.", "run_times": ["relaxations with a learned potential, and not DFT (72 atoms): 6 s on one shared H100.", "search for poses with the learned potential PET-MAD-S 1.6.0 and D3 (72 atoms): 966 s on 16 vCPUs (AMD EPYC).", "r²SCAN+rVV10 first steps from several poses in the DFT code, 3 runs (72 atoms): 737 to 1,137 s each on 8 vCPUs (AMD EPYC).", "r²SCAN+rVV10 relaxation, 2 runs (72 atoms): 130 to 213 s each on 8 vCPUs (AMD EPYC).", "r²SCAN+rVV10 forces at displaced structures, for vibrations, in the DFT code, 2 runs (72 atoms): 3,760 to 3,870 s each on 8 vCPUs (AMD EPYC).", "r²SCAN+rVV10 single point, 4 runs (72 atoms): 454 to 1,276 s each on 8 vCPUs (AMD EPYC).", "rev-vdW-DF2 relaxation (72 atoms): 246 s on 8 vCPUs (AMD EPYC).", "rev-vdW-DF2 single point (72 atoms): 136 s on 8 vCPUs (AMD EPYC).", "vdW-DF2 relaxation (72 atoms): 604 s on 8 vCPUs (AMD EPYC).", "vdW-DF2 single point (72 atoms): 78 s on 16 vCPUs (AMD EPYC)."]}